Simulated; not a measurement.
{"formula": "CaMgAg4Zn2", "space_group": "R-3m", "property": "electric field gradients and quadrupole couplings", "method": {"name": "r²SCAN", "program": "dft", "known_error": "In our tests on 74 crystals, 83 quadrupole couplings of various elements lay typically 10% from the measured ones, and within 25% four times in five, though small ones can be far off."}, "notes": ["The gradients are for atoms at rest. Vzz is the tensor's principal value of largest size. A coupling is the size of eQVzz/h, for the isotope's tabulated quadrupole moment Q (Stone, IAEA, INDC(NDS)-0833, 2021). A site's number counts its element's sites in the structure's order."], "caution": "Some of these results are doubtful; see the notes after them.", "values": {"sites": {"Ca": {"Vzz_1e21_V_per_m2": -0.9, "asymmetry": 0.0, "isotope": "43Ca", "quadrupole_coupling_size_MHz": 0.891, "highest_NQR_line_MHz": 0.191}, "Mg": {"Vzz_1e21_V_per_m2": -0.1, "asymmetry": 0.0, "isotope": "25Mg", "quadrupole_coupling_size_MHz": 0.491, "highest_NQR_line_MHz": 0.147}, "Ag1": {"Vzz_1e21_V_per_m2": 2.29, "asymmetry": 0.0}, "Ag2": {"Vzz_1e21_V_per_m2": 6.75, "asymmetry": 0.0}, "Zn": {"Vzz_1e21_V_per_m2": 3.03, "asymmetry": 0.0, "Vzz_axis": "along c (towards a neighbouring Ag)", "isotope": "67Zn", "quadrupole_coupling_size_MHz": 8.94, "highest_NQR_line_MHz": 2.68}}}, "structure": {"cell": {"a": 4.556, "c": 24.91}, "sites": [["Ca", "3a", 0, 0, 0], ["Mg", "3b", 0, 0, 0.5], ["Ag", "6c", 0, 0, 0.1264], ["Ag", "6c", 0, 0, 0.3945], ["Zn", "6c", 0, 0, 0.2441]], "relaxed_in": "r²SCAN", "starting_structure": "a calculated one from the Alexandria database"}, "ground_state": {"method": "r²SCAN", "program": "dft", "energy_above_hull_meV_per_atom": 82, "magnetic_order": "none"}, "notes_on_the_results": {"notes": ["At Ca, Mg, Ag1 and Ag2, a coarser mesh of k-points may change the gradient by up to a quarter, or by 0.04 × 10²¹ V/m² where it is small."]}, "run_times": {"this_property": ["r²SCAN single point with electric field gradients, 2 runs (8 atoms): 8 s (1,372 k-points) and 14 s (2,916 k-points) on 16 vCPUs (AMD EPYC)."]}}